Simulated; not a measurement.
{"formula": "SrAg4Al9", "space_group": "I4/mcm", "property": "Bader charges", "method": {"name": "r²SCAN, with Bader's analysis of the density", "program": "our DFT code", "known_error": "In our tests on over 100 crystals, our DFT code's and VASP's mean charges of an element differed by 0.01 e in the median, and by about 0.3 e at most, in perchlorates, where our DFT code's match a calculation with all the electrons."}, "notes": ["Sites are numbered by element in the order of the structure's list, and are given only where an element's atoms differ by 0.05 e or more.", "A Bader charge is not an oxidation state: in a salt it's usually smaller, and in an alloy it also counts how the atoms share the space.", "Our own script averages the atoms' charges, and gives any maximum of the density on a bond between two like atoms of a non-metal or metalloid to those atoms.", "Electrons between the atoms, as in an electride, count as an atom's unless the density has a maximum there."], "values": {"mean_charges_e": {"Sr": 1.42, "Ag": -1.45, "Al": 0.49}, "charges_of_unlike_sites_e": {"Al1": -0.08, "Al2": 0.35, "Al3": 0.77}, "mean_basin_volumes_Å3": {"Sr": 20.6, "Ag": 25.6, "Al": 15.1}}, "structure": {"cell": {"a": 8.888, "c": 13.098}, "sites": [["Sr", "4a", 0, 0, 0.25], ["Ag", "16l", 0.1748, 0.6748, 0.1245], ["Al", "4d", 0, 0.5, 0], ["Al", "16k", 0.0667, 0.2036, 0], ["Al", "16l", 0.1217, 0.6217, 0.3224]], "relaxed_in": "r²SCAN", "starting_structure": "a calculated one from the Alexandria database"}, "ground_state": {"method": "r²SCAN", "program": "our DFT code", "energy_above_hull_meV_per_atom": 37, "magnetic_order": "none"}, "run_times": {"this_property": ["Our DFT code, r²SCAN single point with Bader charges (28 atoms, 200 k-points): 26 s on 16 vCPUs (Intel Xeon)."]}}